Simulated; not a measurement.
{"formula": "TiSb", "space_group": "Cmcm", "property": "magnetic ground state among collinear orders", "method": {"name": "r²SCAN", "program": "dft", "known_error": "On metals with no moment on V to Ni or in an f shell in our tests, it told rightly whether a magnet has a net moment or is an antiferromagnet in 4 of 7, gave moments to 7 of 18 that have no magnetic order, and made weak magnets' moments several times too large. Its competing phases and elements may have used any of our builds. Put on one zero, their energies agreed within 0.13 meV per atom in nine of ten, but about one magnetic run in fifty ended in another state."}, "notes": ["The moments are spins alone, and a site's is that within a sphere whose radius is about 0.4 of its atom's shortest bond.", "A label such as Ti1 counts that element's sites, in the structure's order.", "The values with spin–orbit coupling rest on a further run, with no atom moved and the spins started along c. All the others leave it out."], "caution": "Some of these results are doubtful; see the notes after them.", "values": {"magnetic_order": "antiferromagnetic", "kind_of_order_is_decided_in_this_method": true, "net_moment_μB_per_formula_unit": 0.0, "site_moments_μB": {"Ti1": [0.29, -0.29], "Ti2": [0.14, -0.14]}, "with_spin_orbit": {"sizes_of_spin_moments_μB": {"Ti": {"from": 0.13, "to": 0.28}}}, "without_it_on_the_same_k_points": {"sizes_of_spin_moments_μB": {"Ti": {"from": 0.14, "to": 0.29}}}, "list_of_orders": [{"order": "the ground state's order (spins opposed in none of the Ti1–Ti1 pairs at 3.68 Å, none at 5.33 Å and all at 7.05 Å)", "energy_meV_per_magnetic_atom": -5.7}, {"order": "spins opposed in none of the Ti1–Ti1 pairs at 3.68 Å, all at 5.33 Å and all at 7.05 Å", "energy_meV_per_magnetic_atom": -3.9}, {"order": "spins opposed in all of the Ti1–Ti1 pairs at 3.68 Å, half at 5.33 Å and all at 7.05 Å", "energy_meV_per_magnetic_atom": -1.6}, {"order": "parallel spins", "energy_meV_per_magnetic_atom": 0}]}, "structure": {"cell": {"a": 3.683, "b": 9.995, "c": 13.289}, "sites": [["Ti", "4c", 0, 0.1177, 0.25], ["Ti", "8f", 0, 0.431, 0.1091], ["Sb", "4c", 0, 0.8297, 0.25], ["Sb", "8f", 0, 0.1411, 0.0484]], "relaxed_in": "r²SCAN", "starting_structure": "a calculated one from the Alexandria database"}, "ground_state": {"method": "r²SCAN", "program": "dft", "energy_above_hull_meV_per_atom": 32}, "notes_on_the_results": {"notes": ["By their coarse meshes of k-points, the list's energies can be several meV off.", "The crystal lies 32 meV per atom above another structure of this formula, a measured one (COD 1531830) in space group P6_3/mmc.", "Spins are parallel out to 5.33 Å, and opposed in all of the Ti1–Ti1 pairs at 7.05 Å and in none at 7.37 Å. The spins form alternating (001) layers, 6.6 Å apart. DFT often gives a metal weak moments that the real one lacks, so this one's may not be real.", "This is the lowest state found from ten collinear starts. The list's distances and energies, per magnetic atom, are from rougher runs with fewer k-points, on the structure relaxed from parallel spins. With the full k-points, and relaxed only where that promised a gain, this state lies 4.9 meV per magnetic atom below parallel spins. Relaxing this order promised next to no gain, so its structure is the one to which the parallel start relaxed. The list leaves out further states, from −1.4 up. The atoms that count as magnetic here are 1/3 of the Ti."]}}